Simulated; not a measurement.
{"formula": "Ba6N3Br2Cl", "space_group": "C2/m", "property": "spin–orbit splittings at the band edges", "method": {"name": "r²SCAN with spin–orbit coupling", "program": "dft", "known_error": "In our tests on 11 semiconductors with no atom heavier than tellurium, r²SCAN's split-off energies were typically 5% under the measured ones (in Carrier and Wei, arXiv:cond-mat/0403409), while its gaps are usually too narrow, and its spin splittings have had only one test against measurement (Sakano et al., arXiv:1205.3005)."}, "notes": ["The bands, and so the gap, were made self-consistent with spin–orbit coupling, with no atom moved.", "The crystal has an inversion, which with time reversal keeps every level twofold, so no band's spins are split.", "Coordinates of k are in the reciprocal axes of the conventional cell.", "The remaining notes are on the crystal's structure and ground state.", "The gap in r²SCAN+rVV10 is typically 20 to 30% too narrow, by our tests."], "values": {"r²SCAN_gap_without_the_coupling_eV": 1.24, "r²SCAN_gap_with_the_coupling_eV": 1.23, "valence_top_at": "zone-boundary point k = (0.5, 0.5, 0)", "conduction_bottom_at": "zone-boundary point k = (1, 0, 0)", "valence_spin_splitting_meV": 0, "valence_spin_splitting_coefficient_α_eV_Å": 0, "conduction_spin_splitting_meV": 0, "conduction_spin_splitting_coefficient_α_eV_Å": 0}, "structure": {"cell": {"a": 19.56, "b": 4.099, "c": 9.105, "beta": 111.48}, "sites": [["Ba", "4i", 0.1515, 0, 0.1199], ["Ba", "4i", 0.1797, 0, 0.5484], ["Ba", "4i", 0.4866, 0, 0.7806], ["N", "2a", 0, 0, 0], ["N", "4i", 0.3346, 0, 0.6645], ["Br", "4i", 0.333, 0, 0.1654], ["Cl", "2c", 0, 0, 0.5]], "relaxed_in": "r²SCAN+rVV10", "starting_structure": "a calculated one from the Alexandria database"}, "ground_state": {"method": "r²SCAN+rVV10", "program": "dft", "energy_above_hull_meV_per_atom": 3, "magnetic_order": "none"}, "notes_on_the_results": {"notes": ["Without the coupling, neither edge is a threefold level that lies clear of the other bands, so no split-off energy is given."]}, "run_times": {"this_property": ["r²SCAN single point, 2 runs (12 atoms): 12 s (36 k-points) and 21 s (108 k-points) on 4 vCPUs (Intel Xeon).", "r²SCAN single point with band energies (12 atoms, 36 k-points, bands at 66 k-points): 12 s on 16 vCPUs (Intel Xeon).", "r²SCAN single point with band energies (12 atoms, 36 k-points, bands at 29 k-points): 19 s on 4 vCPUs (Intel Xeon).", "r²SCAN+SOC single point with band energies (12 atoms, 36 k-points, with a search for the band edges over many further k-points): 19 s on 16 vCPUs (Intel Xeon).", "Together these used 12 vCPU-minutes."]}}